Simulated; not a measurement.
{"material": "amorphous SiO₂/largely crystalline HfO₂ with an oxide layer of 75% Al and 25% Ag", "family": "dipole layers between amorphous silica and largely crystalline hafnia", "design": {"dopant": "Al", "codopant": "Ag", "share": 25}, "added_cations_1e14_per_cm2": {"Ag": 1.81, "Al": 5.44}, "method": "Learned potentials made this structure. NEP89 quenched the two films, and PET-MAD relaxed them, and then, with every mass set to 25 u, melted the middle of the stack at 5000 K, held it at 3200 K for 4.5 ps, cooled it to 1400 K in 9 ps and then to 100 K, and relaxed it. r²SCAN at 500 eV (PAW, Γ point, dipole correction) then relaxed it for up to 12 steps, towards 0.12 eV/Å. Atoms tagged 0 stayed where the potentials put them, and those tagged 2 moved as one body. The undoped stacks' and crystalline oxides' values were calculated beforehand in the DFT code, with the same PAW files. A threshold shift is the vacuum step of a blank, which is the same stack with a layer of HfO₂, less this stack's.", "check_against_measurements": "This method missed its check: for six elements, differences between mean shifts were 0.32 V off, where 0.25 was allowed and predicting no change gives 0.44. That supports a large change's direction, and not its size. The other quantities are unchecked. No measured shift was compared for Ag. Measured with Al alone, in other stacks: +40 mV for each 10¹⁴/cm² (Suarez-Segovia et al., IEEE Electron Device Letters), and +0.12 V for 0.56 nm of its oxide (Zheng et al., IEEE Transactions on Electron Devices, 2022).", "limits": "There is no silicon channel, gate metal or fixed charge, and the layer was put at the interface by hand. The potentials have no explicit long-range electrostatics. PET-MAD's energies favour large dipoles more than r²SCAN's do, so it probably exaggerates differences between layers. The slab's free faces can set its gap. The melt's height is fixed by an assumed volume for each oxide, which the added thickness mostly repeats.", "note": "This is one small glass. Its step scatters from glass to glass by 0.6 to 1.2 V, depending on the layer, so only the mean of many is a prediction. A state's shares are as the DFT code divides it among the atoms, and another division would give other shares.", "zero_of_the_shifts": "The blank only adds HfO₂ to HfO₂, which should shift nothing, yet its vacuum step lies 0.26 ± 0.05 V from that of the stack with no layer, for an unknown cause. So the zero of these shifts is unsure by about that much, and those from the blank were mostly more negative than the measured ones.", "threshold_shift_of_all_cells_V": {"mean": -0.353, "standard_error": 0.078, "cells": 125, "mean_from_the_stack_with_no_layer": -0.095}, "r2SCAN": {"vacuum_step_hafnia_less_silica_eV": -0.444, "slab_gap_eV": 3.592, "highest_filled_state_shares": {"O": 0.39, "Si": 0.01, "Hf": 0.02, "Ag": 0.58, "Al": 0.0}, "lowest_empty_state_shares": {"O": 0.52, "Si": 0.07, "Hf": 0.03, "Ag": 0.35, "Al": 0.02}, "threshold_shift_V": -1.483, "largest_force_left_eV_per_angstrom": 0.423, "dopants": {"Ag": {"effective_coordination_number": 3.9, "oxygen_bond_angstrom": 2.419, "share_of_its_oxygens_on_Si": 0.89, "share_of_its_oxygens_on_Hf": 0.22}, "Al": {"effective_coordination_number": 4.04, "oxygen_bond_angstrom": 1.789, "share_of_its_oxygens_on_Si": 0.33, "share_of_its_oxygens_on_Hf": 0.76}}, "Si_O_Si_bridges": 42, "oxygens_on_one_Si": 12, "O_O_bonds": 0}, "structure_from_the_learned_potentials": {"cell_angstrom": [10.5, 10.5, 28.0], "elements": "O O O O Si O O Si Si Si O O Si O O O O Si Si O O O O O Si Si O Si O O O O O Si Si Si O Si Si Si Si O O O O O O Si O O O O O O O O O O Si Si Si O O Si O O Si O O O Si O O O O O Hf O O Hf O O O O Hf O O O O O O O Hf O Hf O Hf O O Hf O O Hf Hf Hf Hf O Hf Hf O O Hf O O Hf O O O O O O Hf Hf O Hf O O O O O Hf Hf Hf O O Hf O Hf O O Hf O O O O Ag O Al O O Al O Al Ag O O O Al Al Al O O", "tags": "101101000001100010010001011001010111111110001101100101011110111010010001211112222122122111112211122211121112211212122121211121121212222212211222111111111111111111", "positions_angstrom": [[2.324, 5.653, 10.513], [8.428, 9.501, 7.2], [1.323, 2.541, 9.312], [6.475, 9.87, 11.842], [6.46, 1.243, 5.723], [6.637, 6.58, 13.523], [7.334, 5.438, 5.44], [0.918, 10.482, 6.237], [5.293, 10.36, 7.968], [8.407, 6.592, 5.898], [3.147, 2.494, 5.806], [8.511, 7.334, 11.655], [6.006, 10.438, 13.321], [2.041, 4.934, 5.776], [6.105, 4.55, 7.69], [6.341, 0.931, 7.316], [5.268, 10.321, 9.586], [0.314, 2.493, 8.05], [7.405, 8.448, 7.895], [1.694, 10.487, 9.801], [0.814, 1.424, 6.96], [8.409, 8.034, 5.068], [5.873, 8.886, 7.506], [4.658, 5.386, 9.772], [0.693, 5.272, 6.644], [6.728, 9.953, 10.281], [8.206, 3.125, 10.579], [3.574, 0.929, 5.851], [9.287, 2.164, 8.443], [5.658, 3.102, 9.724], [3.861, 0.274, 7.327], [10.459, 1.55, 13.519], [2.281, 0.068, 5.339], [0.985, 9.215, 9.057], [0.751, 8.848, 13.491], [9.933, 7.676, 10.97], [8.683, 5.252, 13.39], [1.396, 6.437, 9.464], [8.798, 1.796, 9.939], [7.743, 6.067, 12.375], [1.519, 1.279, 13.258], [7.872, 6.982, 7.391], [10.147, 10.115, 5.289], [5.003, 0.852, 5.053], [4.865, 1.06, 13.409], [1.981, 7.982, 9.434], [0.218, 3.897, 7.309], [6.7, 3.606, 10.943], [1.769, 10.145, 13.238], [9.927, 5.966, 5.873], [1.153, 6.205, 7.872], [4.249, 7.048, 11.946], [7.592, 0.254, 5.063], [9.819, 9.362, 13.953], [3.555, 4.084, 7.817], [7.713, 0.645, 9.915], [3.957, 4.461, 12.268], [6.953, 5.208, 11.238], [1.168, 1.394, 10.444], [6.264, 4.364, 6.058], [3.837, 5.634, 11.166], [10.067, 8.881, 9.819], [10.422, 6.366, 10.15], [4.898, 4.13, 8.73], [1.994, 1.758, 11.757], [6.743, 2.852, 5.608], [3.355, 4.049, 6.191], [10.09, 1.249, 10.761], [0.94, 9.397, 7.441], [4.732, 4.597, 5.503], [8.635, 9.6, 5.59], [7.327, 8.632, 9.524], [4.381, 9.303, 21.131], [4.161, 6.906, 14.949], [3.463, 9.552, 17.11], [2.989, 1.907, 17.106], [9.694, 4.15, 17.559], [7.15, 0.556, 22.891], [1.852, 9.301, 20.925], [0.61, 2.303, 22.514], [7.149, 7.559, 22.903], [5.655, 3.987, 18.806], [7.149, 4.052, 22.897], [4.706, 4.057, 22.94], [2.722, 7.894, 16.1], [4.706, 7.551, 22.942], [4.385, 2.305, 21.126], [8.468, 7.611, 19.296], [8.209, 0.564, 19.369], [8.671, 3.889, 15.768], [2.584, 4.106, 19.163], [6.014, 5.656, 16.593], [5.854, 2.304, 22.52], [9.628, 9.302, 21.134], [6.744, 5.694, 18.734], [8.312, 5.755, 17.466], [9.398, 0.721, 17.741], [4.707, 0.556, 22.942], [7.1, 5.812, 20.942], [5.853, 9.303, 22.523], [0.338, 5.79, 18.179], [5.922, 7.578, 18.68], [4.7, 3.079, 13.545], [0.604, 5.804, 22.516], [1.869, 2.245, 18.802], [2.124, 9.34, 18.792], [0.692, 0.182, 18.454], [3.266, 7.553, 21.411], [5.849, 5.804, 22.523], [3.121, 0.603, 19.296], [5.704, 0.423, 18.592], [8.513, 7.555, 21.424], [7.918, 2.286, 17.487], [7.099, 9.305, 20.938], [6.646, 2.312, 18.972], [4.383, 5.805, 21.123], [9.962, 4.057, 22.944], [3.004, 6.134, 17.108], [1.903, 7.557, 22.889], [9.125, 1.051, 15.782], [9.629, 5.807, 21.13], [9.598, 7.455, 17.453], [7.029, 9.173, 18.867], [6.322, 3.702, 14.647], [3.269, 4.055, 21.408], [10.422, 2.503, 18.45], [1.054, 8.259, 17.32], [1.856, 2.306, 20.925], [8.272, 4.06, 19.311], [1.903, 4.05, 22.882], [7.701, 5.591, 15.305], [3.271, 0.554, 21.408], [8.517, 4.056, 21.423], [9.962, 0.555, 22.943], [9.632, 2.307, 21.13], [0.608, 9.301, 22.515], [0.938, 3.712, 16.33], [8.52, 0.555, 21.42], [1.902, 0.551, 22.879], [2.751, 7.472, 19.314], [7.236, 2.174, 15.548], [1.853, 5.81, 20.929], [9.96, 7.552, 22.947], [7.105, 2.309, 20.936], [5.409, 9.086, 13.964], [3.406, 9.131, 11.268], [0.56, 8.039, 12.091], [2.436, 3.01, 15.791], [6.17, 2.858, 12.214], [5.572, 1.425, 16.254], [2.083, 5.833, 18.782], [9.088, 7.028, 15.606], [5.078, 7.432, 13.516], [0.105, 4.487, 14.302], [1.548, 7.933, 14.547], [3.77, 4.05, 15.307], [2.48, 2.144, 14.235], [9.242, 0.449, 14.159], [4.36, 0.668, 17.345], [4.353, 5.502, 16.077], [7.418, 0.633, 13.966], [8.551, 9.327, 17.439]]}, "structure_after_r2SCAN": {"cell_angstrom": [10.5, 10.5, 28.0], "elements": "O O O O Si O O Si Si Si O O Si O O O O Si Si O O O O O Si Si O Si O O O O O Si Si Si O Si Si Si Si O O O O O O Si O O O O O O O O O O Si Si Si O O Si O O Si O O O Si O O O O O Hf O O Hf O O O O Hf O O O O O O O Hf O Hf O Hf O O Hf O O Hf Hf Hf Hf O Hf Hf O O Hf O O Hf O O O O O O Hf Hf O Hf O O O O O Hf Hf Hf O O Hf O Hf O O Hf O O O O Ag O Al O O Al O Al Ag O O O Al Al Al O O", "tags": "101101000001100010010001011001010111111110001101100101011110111010010001211112222122122111112211122211121112211212122121211121121212222212211222111111111111111111", "positions_angstrom": [[2.248, 5.546, 10.503], [8.428, 9.501, 7.2], [1.304, 2.502, 9.334], [6.404, 9.653, 11.805], [6.46, 1.243, 5.723], [6.519, 6.438, 13.53], [7.334, 5.438, 5.44], [0.918, 10.482, 6.237], [5.293, 10.36, 7.968], [8.407, 6.592, 5.898], [3.147, 2.494, 5.806], [8.433, 7.2, 11.641], [5.856, 10.24, 13.243], [2.041, 4.934, 5.776], [6.105, 4.55, 7.69], [6.341, 0.931, 7.316], [5.258, 10.312, 9.576], [0.314, 2.493, 8.05], [7.405, 8.448, 7.895], [1.623, 10.429, 9.803], [0.814, 1.424, 6.96], [8.409, 8.034, 5.068], [5.873, 8.886, 7.506], [4.606, 5.348, 9.786], [0.693, 5.272, 6.644], [6.694, 9.894, 10.272], [8.168, 3.092, 10.57], [3.574, 0.929, 5.851], [9.287, 2.164, 8.443], [5.622, 3.058, 9.703], [3.861, 0.274, 7.327], [10.326, 1.206, 13.489], [2.281, 0.068, 5.339], [0.942, 9.151, 9.057], [0.649, 8.59, 13.456], [9.836, 7.547, 10.915], [8.516, 5.066, 13.349], [1.353, 6.378, 9.47], [8.762, 1.766, 9.922], [7.616, 5.966, 12.371], [1.421, 1.01, 13.264], [7.872, 6.982, 7.391], [10.147, 10.115, 5.289], [5.003, 0.852, 5.053], [4.729, 0.884, 13.162], [1.934, 7.926, 9.471], [0.218, 3.897, 7.309], [6.651, 3.536, 10.935], [1.67, 9.891, 13.191], [9.927, 5.966, 5.873], [1.153, 6.205, 7.872], [4.125, 6.882, 11.999], [7.592, 0.254, 5.063], [9.71, 9.08, 13.916], [3.555, 4.084, 7.817], [7.681, 0.605, 9.958], [3.867, 4.269, 12.218], [6.836, 5.141, 11.209], [1.12, 1.334, 10.443], [6.264, 4.364, 6.058], [3.751, 5.504, 11.175], [10.011, 8.783, 9.789], [10.344, 6.26, 10.078], [4.898, 4.13, 8.73], [1.9, 1.613, 11.811], [6.743, 2.852, 5.608], [3.355, 4.049, 6.191], [10.041, 1.223, 10.756], [0.94, 9.397, 7.441], [4.732, 4.597, 5.503], [8.635, 9.6, 5.59], [7.324, 8.594, 9.516], [4.026, 9.01, 21.098], [4.014, 6.666, 14.97], [3.258, 9.231, 17.049], [3.013, 1.588, 17.105], [9.502, 3.821, 17.606], [6.795, 0.264, 22.857], [1.497, 9.008, 20.891], [0.255, 2.01, 22.48], [6.795, 7.266, 22.869], [5.39, 3.762, 18.719], [6.795, 3.759, 22.863], [4.352, 3.764, 22.906], [2.495, 7.568, 16.131], [4.352, 7.258, 22.908], [4.031, 2.012, 21.092], [8.145, 7.271, 19.257], [7.918, 0.285, 19.333], [8.67, 3.651, 15.723], [2.361, 3.818, 19.189], [5.854, 5.399, 16.543], [5.5, 2.011, 22.486], [9.274, 9.01, 21.1], [6.509, 5.459, 18.681], [8.131, 5.431, 17.44], [9.148, 0.454, 17.739], [4.353, 0.263, 22.908], [6.746, 5.519, 20.908], [5.499, 9.01, 22.489], [0.124, 5.463, 18.156], [5.653, 7.318, 18.584], [4.62, 2.892, 13.478], [0.25, 5.511, 22.482], [1.598, 1.992, 18.643], [1.875, 9.087, 18.756], [0.512, -0.074, 18.154], [2.912, 7.26, 21.377], [5.495, 5.511, 22.489], [2.774, 0.315, 19.298], [5.482, 0.149, 18.442], [8.159, 7.262, 21.391], [7.636, 2.025, 17.409], [6.745, 9.012, 20.904], [6.379, 2.106, 18.931], [4.029, 5.512, 21.089], [9.607, 3.764, 22.91], [2.808, 5.789, 17.09], [1.548, 7.264, 22.855], [8.935, 0.764, 15.747], [9.275, 5.514, 21.096], [9.355, 7.17, 17.46], [6.752, 8.912, 18.819], [6.208, 3.45, 14.652], [2.915, 3.762, 21.374], [10.061, 2.172, 18.587], [0.814, 7.927, 17.287], [1.502, 2.013, 20.891], [7.956, 3.749, 19.269], [1.548, 3.757, 22.848], [7.562, 5.322, 15.31], [2.917, 0.261, 21.374], [8.163, 3.763, 21.389], [9.608, 0.262, 22.909], [9.278, 2.014, 21.096], [0.254, 9.008, 22.481], [0.959, 3.12, 16.766], [8.165, 0.262, 21.386], [1.548, 0.258, 22.845], [2.473, 7.185, 19.263], [7.078, 1.863, 15.485], [1.499, 5.517, 20.896], [9.606, 7.259, 22.913], [6.75, 2.016, 20.902], [5.209, 8.927, 13.905], [3.273, 9.006, 11.434], [0.486, 7.853, 12.023], [2.378, 2.686, 15.867], [6.161, 2.765, 12.213], [5.423, 0.96, 15.953], [1.854, 5.52, 18.776], [8.835, 6.846, 15.613], [4.933, 7.24, 13.568], [-0.641, 3.405, 13.622], [1.436, 7.668, 14.493], [3.632, 3.776, 15.268], [2.289, 1.836, 14.321], [9.067, 0.125, 14.149], [4.248, 0.3, 17.132], [4.184, 5.237, 16.063], [7.286, 0.384, 13.871], [8.339, 9.042, 17.461]]}, "run_times": ["melt and quench of 2 cells with the learned potential PET-MAD, 64 runs (162 atoms): 2,179 to 6,500 s each on 4 vCPUs (AMD EPYC, Intel Xeon).", "r²SCAN relaxation, 127 runs (162 atoms): 92 to 948 s each on 16 vCPUs (AMD EPYC, Intel Xeon).", "HSE06 single point, 4 runs (162 atoms): 328 to 1,134 s each on 16 vCPUs (AMD EPYC, Intel Xeon)."]}